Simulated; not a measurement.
{"formula": "BaPdS2", "space_group": "Cmcm", "property": "point defect", "of": {"defect": "La on Ba's site"}, "method": {"name": "r²SCAN+rVV10 supercell at one k-point, searched from several starting structures in PBEsol, corrected for its size, and set against HSE06's band edges", "program": "VASP 6.6.1, with our DFT code for the band edges and the permittivity, and pydefect 0.10.1 for the correction", "known_error": "Twenty donors' levels were 0.15 eV from measured ones on average, but the seven deeper than 0.1 eV were 0.4 off and the worst 1.4; formation energies were 0.5 eV off for Schottky and Frenkel pairs, nearly all in halides, and a like calculation of neutral oxygen vacancies was 0.8 eV off."}, "notes": ["Charges from +1 to −1 were calculated, in a supercell of 48 atoms whose images lie 10.7 Å apart. There, at one mean-value k-point, away from Γ, VASP relaxed eleven defect structures with PBEsol, and then, with r²SCAN+rVV10, the best at each charge that the defect held. A relaxation stops, often at its first step in the second functional, once it is predicted to gain under 4 meV more in the first or 8 meV in the second, and that gain is counted. One that runs out of steps may have up to 50 meV left. The size correction (after Kumagai and Oba) uses a static permittivity of 10 to 27 by axis, from our DFT code's perturbation theory with r²SCAN. That functional gives this crystal a direct gap of only 0.32 eV, so the permittivity is a rough one, from a coarse k-mesh that avoids the points of high symmetry.", "Only the nearest neighbours are listed, so longer bonds may be left out."], "caution": "Some of these results are doubtful; see the notes after them.", "values": {"host_band_gap_eV": 1.19, "stable_charges": [1, 0], "further_charges_may_be_stable": true, "transition_levels": [{"charges": "+1/0", "above_valence_band_eV": null, "below_conduction_band_eV": null}], "formation_energy_with_fermi_level_at_valence_band_top_eV": {"+1": -0.21, "0": null}, "formation_energy_with_fermi_level_in_mid_gap_eV": 0.39, "growth_for_these_energies": {"favours_the_defect": "most", "chemical_potentials_from_elements_at_0_K_eV": {"La": -5.37, "Ba": -4.05}, "in_equilibrium_with": ["the phases into which the crystal would decompose, in its place", "solid BaS from the Materials Project", "solid PdS from the Materials Project", "solid LaPd₃S₄ from the Materials Project"]}}, "structure": {"cell": {"a": 6.782, "b": 10.663, "c": 5.6}, "sites": [["Ba", "4c", 0, 0.3496, 0.25], ["Pd", "4a", 0, 0, 0], ["S", "8g", 0.2374, 0.0965, 0.25]], "relaxed_in": "r²SCAN+rVV10", "starting_structure": "a calculated one from the Materials Project"}, "ground_state": {"method": "r²SCAN+rVV10", "program": "our DFT code", "energy_above_hull_meV_per_atom": 15, "magnetic_order": "none"}, "notes_on_the_results": {"notes": ["Aligned by the mean electrostatic potential, HSE06's valence-band top lies 0.67 eV below r²SCAN+rVV10's, and its conduction-band bottom 0.24 eV above r²SCAN+rVV10's, whose gap is 0.28 eV with the supercell's settings. Unless it is said below, a deep level stays put while those edges move, so its depth changes by that edge's shift.", "The level (+1/0) isn't settled: at a charge of 0, not every starting structure settled in the search for a distortion that traps its electron. It isn't known whether the defect can turn negative.", "At a charge of +1, it has 8 S at 2.98 to 3.53 Å, where Ba had 8 S at 3.14 to 3.37 Å, and lies 0.3 Å off the site.", "These energies put the crystal 15 meV per atom above its competing phases of other formulas, which is within the functional's error, so it is taken as level with them, which narrows the chemical potentials' range or fixes them.", "Where La has a partly filled d or f shell, its levels are less sure, since r²SCAN misplaces such a shell. At a charge of −1 the extra electrons spread widely from each of the search's usual starting structures that settled in PBEsol, whose conduction band lies too low. So four distorted starting structures were relaxed again at a k-point where that band lies 0.19 eV higher. None gave a settled structure with those electrons localised in the gap. A DX centre isn't ruled out.", "These further numbers aren't settled. With a calculated band mass of 0.53 free-electron masses, a hydrogen-like model would bind the electron at a charge of 0 by roughly 0.021 eV.", "These numbers aren't settled, and are only for information. With the Fermi level at the valence-band top, the formation energy came out at 0.97 eV or less at a charge of 0. A bound isn't a run's energy, but that of the next charge with a weakly bound carrier added.", "With the Fermi level less than 0.21 eV above the valence-band top its energy is below zero, so it would form until it had pushed the Fermi level back.", "The remaining notes are on the crystal's structure and ground state.", "In r²SCAN+rVV10, a gap as narrow as this crystal's is often half the real one, or less."]}, "run_times": {"this_property": ["Our DFT code, r²SCAN single point, 2 runs (8 atoms): 9 s (48 k-points) and 11 s (192 k-points) on 4 vCPUs (AMD EPYC).", "Our DFT code, r²SCAN single point with band energies, 3 runs (8 atoms): from 6 s (105 k-points, bands at 4 k-points) to 20 s (120 k-points, bands at 108 k-points) on 4 vCPUs (AMD EPYC), summing to 37 s.", "Our DFT code, HSE06 single point with band energies (8 atoms, 105 k-points, bands at 1 k-point): 78 s on 16 vCPUs (AMD EPYC).", "Our DFT code, r²SCAN DFPT permittivity and Born charges with their ground state (8 atoms, 48 k-points): 3.3 min on 4 vCPUs (AMD EPYC).", "Our DFT code, r²SCAN DFPT Γ-point phonons with their ground state (8 atoms, 48 k-points): 5.0 min on 16 vCPUs (AMD EPYC).", "pydefect, finite-size charge corrections, 9 runs: 2 to 3 s each on 4 vCPUs (Intel Xeon), summing to 19 s.", "Its runs, timed or not, include those on the perfect crystal, and any on an element, but not those behind its hull of competing phases."]}}